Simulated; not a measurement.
{"formula": "Rb4PbU3S12", "space_group": "Im-3m", "property": "spin–orbit splittings at the band edges", "method": {"name": "r²SCAN with spin–orbit coupling", "program": "dft", "known_error": "In our tests on 11 semiconductors with no atom heavier than tellurium, r²SCAN's split-off energies were typically 5% under the measured ones (in Carrier and Wei, arXiv:cond-mat/0403409), while its gaps are usually too narrow, and its spin splittings have had only one test against measurement (Sakano et al., arXiv:1205.3005)."}, "notes": ["The bands, and so the gap, were made self-consistent with spin–orbit coupling, with no atom moved.", "The crystal has an inversion, which with time reversal keeps every level twofold, so no band's spins are split.", "The remaining notes are on the crystal's structure and ground state.", "The ground state's two gaps alone don't show whether spin–orbit coupling has inverted the bands.", "Without spin–orbit coupling, the gap in r²SCAN+rVV10 of a compound of Pb, Bi or Po can be far wider than the real one, as it is in PbTe and Bi₂Te₃.", "With spin–orbit coupling a gap in r²SCAN+rVV10 is usually too narrow, unless the bands are inverted, so it needn't be nearer the real one than the gap without."], "caution": "Some of these results are doubtful; see the notes after them.", "values": {"r²SCAN_gap_without_the_coupling_eV": 0.68, "r²SCAN_gap_with_the_coupling_eV": 0.36, "valence_top_at": "H", "conduction_bottom_at": "Γ", "valence_split_off_energy_eV": 0.046, "valence_spin_splitting_meV": 0, "valence_spin_splitting_coefficient_α_eV_Å": 0, "conduction_spin_splitting_meV": 0, "conduction_spin_splitting_coefficient_α_eV_Å": 0}, "structure": {"cell": {"a": 10.413}, "sites": [["Rb", "8c", 0.25, 0.25, 0.25], ["Pb", "2a", 0, 0, 0], ["U", "6b", 0, 0.5, 0.5], ["S", "12d", 0.25, 0, 0.5], ["S", "12e", 0.2671, 0, 0]], "relaxed_in": "r²SCAN+rVV10", "starting_structure": "a calculated one from the Alexandria database"}, "ground_state": {"method": "r²SCAN+rVV10", "program": "dft", "energy_above_hull_meV_per_atom": 68, "magnetic_order": "none"}, "notes_on_the_results": {"notes": ["In so narrow a gap the coupling may have inverted the bands, which this calculation doesn't check.", "Without the coupling, the valence edge at H is a threefold level. With it, the edge there is fourfold, counting spins, and a twofold level lies 46 meV lower, which is the split-off energy.", "Without the coupling, the conduction edge at Γ is a threefold level. With it, the second pair of levels there lies 146 meV higher than the first, and the third 146 meV higher. The closest fit to one threefold level has a split-off energy of 146 meV. That doesn't count as a value, since without the coupling another level lies only 124 meV beyond it, and may be among those pairs."]}, "run_times": {"this_property": ["r²SCAN single point, 2 runs (20 atoms): 14 s (3×3×3 k-mesh) and 18 s (4×4×4 k-mesh) on 4 vCPUs (Intel Xeon).", "r²SCAN single point with band energies (20 atoms, 4×4×4 k-mesh, bands at 19 k-points): 5 s on 16 vCPUs (AMD EPYC).", "r²SCAN single point with band energies (20 atoms, 4×4×4 k-mesh, bands at 4 k-points): 20 s on 4 vCPUs (Intel Xeon).", "r²SCAN+SOC single point with band energies (20 atoms, 3×3×3 k-mesh, with a search for the band edges over many further k-points): 25 s on 16 vCPUs (Intel Xeon).", "Together these used 11 vCPU-minutes."]}}